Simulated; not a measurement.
{"formula": "CsGd2F7", "space_group": "Cmmm", "property": "Mössbauer parameters", "of": {"nucleus": "155Gd"}, "method": {"name": "r²SCAN", "program": "dft", "known_error": "In our tests its isomer shifts missed 17 measured ones by 0.02 mm/s on average, of a range of 0.7."}, "notes": ["The parameters are for atoms at rest. Velocities are for the γ ray of 86.5 keV. The coupling is eQVzz, for the ground level's tabulated quadrupole moment Q of +1270 mb (Stone, IAEA, INDC(NDS)-0833, 2021).", "The isomer shift is against a source in SmPd₃, from the density at the nucleus by a straight line that is fitted to the measured shifts of 17 sites. Thirteen of those sites are in closely related silicides, and none is in an oxide. In our tests on three metals, Vzz was 0.4 to 1.6 times the measured one.", "Spin–orbit coupling is left out, which can move the gradients at and beside Gd. In our tests it moved some heavy elements' by next to nothing, and Bi's in Bi₂Se₃ by over half.", "The gradients are those of the magnetic state, whose order, uneven filling of the orbitals or slight distortion can give a site a gradient or an asymmetry that the structure's symmetry forbids.", "The remaining notes are on the crystal's structure and ground state.", "The gap of a halide in r²SCAN is typically 25 to 35% too narrow, by our tests.", "r²SCAN can choose the wrong magnetic order, or give one to a crystal that really has none."], "caution": "The crystal's structure or ground state is in some doubt; see the notes after the results.", "values": {"sites": {"Gd": {"isomer_shift_mm_per_s": 0.59, "quadrupole_coupling_mm_per_s": 2.98, "Vzz_1e21_V_per_m2": 6.77, "asymmetry": 0.41, "Vzz_axis": "along c (towards a neighbouring F)"}}}, "structure": {"cell": {"a": 7.139, "b": 11.686, "c": 4.47}, "sites": [["Cs", "2a", 0, 0, 0], ["Gd", "4j", 0, 0.3077, 0.5], ["F", "2c", 0.5, 0, 0.5], ["F", "4i", 0, 0.2949, 0], ["F", "8q", 0.1889, 0.1475, 0.5]], "relaxed_in": "r²SCAN", "starting_structure": "a calculated one, made by putting other elements into a structure from the Materials Project or the Crystallography Open Database and relaxing it with the learned potential PET-OMat"}, "ground_state": {"method": "r²SCAN", "program": "dft", "energy_above_hull_meV_per_atom": 27, "magnetic_order": "antiferromagnetic", "kind_of_order_is_decided_in_this_method": false}, "notes_on_the_results": {"notes": ["No hyperfine field is given, since in our tests at Eu and Gd its contact part was 3 to 8 times the whole measured field.", "The remaining notes are on the crystal's structure and ground state.", "The magnetic order is undecided, since the lowest states are too close to rank with confidence.", "The gap depends on the order: in r²SCAN and on the same k-points, another state, with a net moment of 14.0 μB per formula unit, has a gap that is 0.11 eV narrower."]}, "run_times": {"this_property": ["r²SCAN single point with electric field gradients (20 atoms, 128 k-points, spin-polarised): 23 s on 16 vCPUs (AMD EPYC)."]}}